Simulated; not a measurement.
{"formula": "C3H10CuO8", "space_group": "P-1", "property": "magnetic ground state among collinear orders", "method": {"name": "r²SCAN+rVV10", "program": "dft", "known_error": "On insulators without a U in our tests, it told rightly whether a magnet has a net moment or is an antiferromagnet in 124 of 135, missed measured ordered moments by 0.4 μB on average, and gave an order to 9 of 22 that really have none. Its competing phases and elements may have used any of our builds. Put on one zero, their energies agreed within 0.13 meV per atom in nine of ten, but about one magnetic run in fifty ended in another state."}, "notes": ["The moments are spins alone, and a site's is that within a sphere whose radius is about 0.4 of its atom's shortest bond.", "A label such as Cu1 counts that element's sites, in the structure's order.", "r²SCAN binds monovalent Cu in oxides too weakly against divalent Cu and the metal, by about 0.1 eV for each Cu atom in our test against measurement. So it makes Cu₂O unstable against CuO and Cu, though the real one is stable.", "Without a U, the gap in r²SCAN+rVV10 of a compound with moments on an open d shell can be several times too narrow."], "caution": "Some of these results are doubtful; see the notes after them.", "values": {"magnetic_order": "ferromagnetic", "kind_of_order_is_decided_in_this_method": false, "net_moment_μB_per_formula_unit": 1.0, "magnetisation_T": 0.064, "site_moments_μB": {"Cu1": 0.71, "Cu2": 0.75, "O2": 0.05, "O4": 0.05}}, "structure": {"cell": {"a": 5.136, "b": 7.531, "c": 9.948, "alpha": 106.36, "beta": 98.28, "gamma": 94.01}, "sites": [["Cu", "1a", 0, 0, 0], ["Cu", "1b", 0, 0, 0.5], ["H", "2i", 0.1557, 0.5445, 0.291], ["H", "2i", 0.2276, 0.9867, 0.7328], ["H", "2i", 0.2445, 0.9663, 0.2901], ["H", "2i", 0.265, 0.4593, 0.1288], ["H", "2i", 0.2627, 0.2781, 0.8765], ["H", "2i", 0.3159, 0.8088, 0.6267], ["H", "2i", 0.3098, 0.3592, 0.688], ["H", "2i", 0.3646, 0.33, 0.5324], ["H", "2i", 0.3887, 0.841, 0.3761], ["H", "2i", 0.4707, 0.1691, 0.9395], ["C", "2i", 0.1353, 0.6308, 0.8769], ["C", "2i", 0.1457, 0.42, 0.2016], ["C", "2i", 0.2887, 0.2759, 0.2512], ["O", "2i", 0.1691, 0.8884, 0.6399], ["O", "2i", 0.2108, 0.7941, 0.9612], ["O", "2i", 0.2191, 0.8915, 0.3551], ["O", "2i", 0.248, 0.1045, 0.1778], ["O", "2i", 0.2874, 0.5068, 0.8608], ["O", "2i", 0.2906, 0.1542, 0.8848], ["O", "2i", 0.3342, 0.2645, 0.6016], ["O", "2i", 0.4549, 0.3319, 0.3635]], "relaxed_in": "r²SCAN+rVV10", "starting_structure": "a measured one from the Crystallography Open Database"}, "ground_state": {"method": "r²SCAN+rVV10", "program": "dft", "energy_above_hull_meV_per_atom": 52}, "notes_on_the_results": {"notes": ["The lowest orders that were compared lie within 1 meV per magnetic atom of each other, so in this method the crystal would order only below about 10 K, if at all, unless other pairs of spins couple more strongly.", "The magnetic order is undecided, since the lowest states are too close to rank with confidence. One of them has opposed spins and no net moment, and the values are for another.", "This is the lowest state found from 13 collinear starts. With the full k-points, and relaxed only where that promised a gain, the best other state, in which the share of pairs that are opposed is all of Cu1–Cu2 at 4.97 Å, all of Cu1–Cu1 at 5.14 Å and none at 7.53 Å, lies within 0.1 meV per Cu of it."]}}